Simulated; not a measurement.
{"formula": "AgAs", "space_group": "P2_12_12_1", "property": "band gap", "method": {"name": "HSE06, without phonons or spin–orbit coupling", "program": "dft", "known_error": "In our tests HSE06 closed several narrow gaps, of up to 0.3 eV, and an optical one of 0.75 eV. A zero can also be false where the real crystal has a lower symmetry."}, "values": {"band_gap_eV": 0.0}, "structure": {"cell": {"a": 4.69, "b": 7.582, "c": 9.218}, "sites": [["Ag", "4a", 0.1532, 0.0325, 0.3093], ["Ag", "4a", 0.1487, 0.8138, 0.0755], ["As", "4a", 0.0078, 0.2599, 0.8288], ["As", "4a", 0.2445, 0.5497, 0.5079]], "relaxed_in": "r²SCAN", "starting_structure": "a calculated one from the Alexandria database"}, "ground_state": {"method": "r²SCAN", "program": "dft", "energy_above_hull_meV_per_atom": 89, "band_gap_eV": 0.0, "magnetic_order": "none"}, "notes_on_the_results": {"notes": ["The valence and conduction bands overlap, by at least 0.24 eV."]}, "run_times": {"this_property": ["HSE06 single point with band energies (16 atoms, 54 k-points, bands at 10 k-points): 59 s on 16 vCPUs (AMD EPYC)."]}}